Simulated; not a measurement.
{"formula": "Mg6Rh2Pd", "space_group": "P-3m1", "property": "plasma frequency and Fermi velocity", "method": {"name": "r²SCAN", "program": "The DFT code and BoltzTraP2 26.3.1", "known_error": "In our tests on 28 metals, its plasma frequencies missed the measured ones by 13% in the median and were mostly too high, most of all in the magnets Fe and FeSn, at 1.7 and 2.6 times the measured."}, "notes": ["BoltzTraP2 interpolated the bands from 429 irreducible k-points. The sums over the Fermi surface are at 300 K, without spin–orbit coupling. The plasma frequency is Drude's, unscreened. All electrons are taken to have one mean free path λ, which isn't calculated. Correlations that make electrons heavier are left out."], "structure": {"cell": {"a": 4.525, "c": 8.486}, "sites": [["Mg", "2c", 0, 0, 0.2999], ["Mg", "2d", "1/3", "2/3", 0.0935], ["Mg", "2d", "1/3", "2/3", 0.4366], ["Rh", "2d", "1/3", "2/3", 0.7613], ["Pd", "1a", 0, 0, 0]], "relaxed_in": "r²SCAN", "starting_structure": "a calculated one from the Alexandria database"}, "values": {"plasma_frequency_eV": 4.88, "rms_fermi_velocity_1e5_m_per_s": 8.03, "resistivity_times_mean_free_path_1e-16_ohm_m2": 17.5, "lowest_plasma_frequency_eV": 4.2, "highest_plasma_frequency_eV": 5.19, "resistivity_times_mean_free_path_along_best_axis_1e-16_ohm_m2": 15.8, "resistivity_times_mean_free_path_along_worst_axis_1e-16_ohm_m2": 22.1}, "ground_state": {"method": "r²SCAN", "program": "dft", "energy_above_hull_meV_per_atom": 26, "magnetic_order": "none"}, "notes_on_the_results": {"notes": ["The plasma frequency is 5.19 eV in the ab plane and 4.20 along c, with a root mean square of 4.88. On their own k-mesh, these sums have 0.24 states per eV and atom at the Fermi level.", "The resistivity times λ is 15.8 × 10⁻¹⁶ Ω m² in the ab plane and 22.1 along c, with a harmonic mean of 17.5."]}, "run_times": {"this_property": ["r²SCAN single point with band energies (9 atoms, 375 k-points, bands at 69 k-points): 14 s on 4 vCPUs (AMD EPYC).", "r²SCAN single point with band energies, 4 runs (9 atoms, 375 k-points): from 9 s (bands at 192 k-points) to 14 s (bands at 320 k-points) on 16 vCPUs (AMD EPYC), summing to 44 s.", "BoltzTraP2, band interpolation and Boltzmann transport, 3 runs (9 atoms, 6 bands): from 12 s (192 irreducible k-points) to 13 s (429 irreducible k-points) on 4 vCPUs (AMD EPYC), summing to 38 s.", "Together these used 15 vCPU-minutes."]}}